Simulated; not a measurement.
{"formula": "La3AgGeS7", "space_group": "P6_3", "property": "a calculation that gave no result", "of": {"calculation": "a search for hops corrected by DFT", "settings": {"ion": "Ag", "by": "vacancy", "directions": 1}}, "method": {"name": "a search for hops corrected by DFT, for the crystal as relaxed in r²SCAN", "program": "UPET 0.3.1, and the DFT code"}, "notes": ["The remaining notes are on the crystal's structure and ground state.", "r²SCAN puts Cu's and Ag's filled d levels too high, so such a compound's gap is typically 0.6 to 1.1 eV too narrow, and can close."], "structure": {"cell": {"a": 10.502, "c": 5.877}, "sites": [["Ag", "2a", 0, 0, 0], ["La", "6c", 0.1238, 0.359, 0.0424], ["Ge", "2b", "1/3", "2/3", 0.6284], ["S", "2b", "1/3", "2/3", 0.2566], ["S", "6c", 0.0908, 0.2646, 0.5275], ["S", "6c", 0.1114, 0.5892, 0.7787]], "relaxed_in": "r²SCAN", "starting_structure": "a calculated one from the Materials Project"}, "ground_state": {"method": "r²SCAN", "program": "dft", "energy_above_hull_meV_per_atom": 0, "magnetic_order": "none"}, "notes_on_the_results": {"notes": ["No barrier is given for Ag by vacancies, since one candidate hop's saddle wasn't reached or wasn't sought, and the learned potential's rough energy halfway along it, 0.03 eV in this supercell, leaves open that this hop gives a lower path, once 0.05 eV is allowed for that energy's error. The search ran in the learned potential PET-MAD, in a supercell of 48 atoms that repeats every 10.5 Å, with the crystal's lattice held. The vacancy is made by removing Ag⁺, against a uniform background charge. As the potential relaxes it, without DFT, the vacancy is lowest on a single site. It is 0.01 eV higher when split, with one Ag between two empty sites that lie 2.94 Å apart (that Ag has 6 S at 2.73 to 2.83 Å and 6 La at 3.49 to 3.68 Å). In r²SCAN, with the potential's correction for the cell's size, the plain vacancy is the lowest, and the split vacancy is 0.05 eV higher. Energies are counted from the vacancy's lowest form, and the potential's values, with the same correction for the cell's size, are in brackets. Those values, all of the potential's other figures below and the lengths of the hops come from structures that the potential relaxed and DFT didn't. The vacancy's hop calculated in r²SCAN is one from the split vacancy to the split vacancy, in which 2 atoms move, but not in step, by 1.69 and 1.24 Å, with its saddle at 0.08 eV (0.05). The potential's own energies, on structures that it relaxed and DFT didn't, give 0.05 eV. Taken as they stand, DFT's give a path along c at 0.08 eV, which includes 0.00 eV for the cell's size, from structures that the potential relaxed and DFT didn't. That figure fails a check, so it may be far off, and doesn't count as a value. In the supercell the potential has 0.05 eV for the saddle that limits its own easiest path, and on the same structures, with no atom moved, a second potential, PET-OMat, has −0.05 eV."]}, "run_times": {"this_calculation": ["The learned potential PET-MAD, relaxations and nudged elastic bands for a vacancy's hops, then single points of the smaller cell in PET-OMat (47 atoms, at least 2 paths, minima and saddles relaxed again with 287 atoms): 3.0 min on 16 vCPUs (AMD EPYC).", "The learned potential PET-MAD, finite-difference Hessian to precondition DFT's steps, 3 runs (47 atoms): 34 to 35 s each on 4 vCPUs (AMD EPYC), summing to 1.7 min.", "r²SCAN single point, 3 runs (47 atoms, 1 k-point, charged cell): 20 to 22 s each on 4 vCPUs (AMD EPYC), summing to 63 s.", "r²SCAN single point, 5 runs (47 atoms, 1 k-point, charged cell): 19 to 25 s each on 4 vCPUs (AMD EPYC), summing to 1.8 min.", "Together these used 65 vCPU-minutes."]}}